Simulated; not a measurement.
{"formula": "NbPd2Pt", "space_group": "Pmmn", "property": "electric field gradients and quadrupole couplings", "method": {"name": "r²SCAN", "program": "our DFT code", "known_error": "These runs use's own PAW data, which differ from the ground state's."}, "notes": ["The gradients are for atoms at rest. Vzz is the tensor's principal value of largest size. A coupling is the size of eQVzz/h, for the isotope's tabulated quadrupole moment Q (Stone, IAEA, INDC(NDS)-0833, 2021).", "Spin–orbit coupling is left out, which can move the gradients at and beside Pt. In our tests it moved some heavy elements' by next to nothing, and Bi's in Bi₂Se₃ by over half.", "We haven't compared a gradient at Pt with measurement, so the known error doesn't cover it."], "caution": "Some of these results are doubtful; see the notes after them.", "values": {"sites": {"Nb": {"Vzz_1e21_V_per_m2": 4.21, "asymmetry": 0.63, "isotope": "93Nb", "quadrupole_coupling_size_MHz": 32.6, "highest_NQR_line_MHz": 5.24}, "Pd": {"Vzz_1e21_V_per_m2": 0.3, "asymmetry": 0.93, "isotope": "105Pd", "quadrupole_coupling_size_MHz": 4.8, "highest_NQR_line_MHz": 1.28}, "Pt": {"Vzz_1e21_V_per_m2": 19.6, "asymmetry": 0.65, "Vzz_axis": "along b (towards a neighbouring Nb)"}}}, "structure": {"origin_choice": 2, "cell": {"a": 4.578, "b": 5.494, "c": 4.91}, "sites": [["Nb", "2a", 0.25, 0.25, 0.1483], ["Pd", "4e", 0.25, 0.5001, 0.6558], ["Pt", "2b", 0.25, 0.75, 0.1523]], "relaxed_in": "r²SCAN", "starting_structure": "a calculated one from the Open Quantum Materials Database"}, "ground_state": {"method": "r²SCAN", "program": "our DFT code", "energy_above_hull_meV_per_atom": 6, "magnetic_order": "none"}, "notes_on_the_results": {"notes": ["By Löwdin's projections in our DFT code, Pt's d orbitals hold 8.93 electrons, and dxy + dx²−y² − (dxz + dyz)/2 − dz² is +0.05, with z along the axis of Vzz. These counts move charge from anions to cations, so they compare only between sites with like neighbours, and to about 0.03 electron. A positive imbalance makes Vzz more positive, but uneven p orbitals, which aren't counted, often outweigh it.", "The gradient at Pd and Pt is what is left of large parts that cancel. In our repeats of gradients over 0.3 × 10²¹ V/m² that passed our other checks, our DFT code's and VASP's sizes differed by over a quarter at 3 of 36 sites of Pd.", "At Nb and Pd, a coarser mesh of k-points may change the gradient by up to a quarter, or by 0.04 × 10²¹ V/m² where it is small.", "Where the asymmetry is near 1, Vzz's sign and axis say little."]}, "run_times": {"this_property": ["Our DFT code, r²SCAN single point with electric field gradients (8 atoms, 3,120 k-points): 64 s on 4 vCPUs (Intel Xeon).", "Our DFT code, r²SCAN single point with electric field gradients on a coarser k-mesh as a check (8 atoms, 1,440 k-points): 44 s on 4 vCPUs (Intel Xeon).", "Our DFT code, r²SCAN single point (8 atoms, 756 k-points): 45 s on 4 vCPUs (AMD EPYC).", "Together these used 10 vCPU-minutes."]}}